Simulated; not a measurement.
{"formula": "LaCeGe4", "space_group": "I-4m2", "property": "electric field gradients and quadrupole couplings", "method": {"name": "r²SCAN", "program": "dft", "known_error": "In our tests on 74 crystals, none a known magnet or with a U, 83 quadrupole couplings lay typically 10% from the measured ones, but small ones can be far off, and in four salts with nearly degenerate d orbitals Fe's Mössbauer splittings were mostly 1.6 to 3 times too large."}, "notes": ["The gradients are for atoms at rest. Vzz is the tensor's principal value of largest size. A coupling is the size of eQVzz/h, for the isotope's tabulated quadrupole moment Q (Stone, IAEA, INDC(NDS)-0833, 2021). A site's number counts its element's sites in the structure's order.", "Spin–orbit coupling is left out, which can move the gradients at and beside Ce. In our tests it moved some heavy elements' by next to nothing, and Bi's in Bi₂Se₃ by over half.", "The gradients are those of the magnetic state, whose order, uneven filling of the orbitals or slight distortion can give a site a gradient or an asymmetry that the structure's symmetry forbids. Where it makes a site's atoms differ, the largest is given. An NQR line leaves out the hyperfine field of that order, which would split it.", "The remaining notes are on the crystal's structure and ground state.", "r²SCAN leaves the 4f electron of trivalent Ce at the Fermi level, which can make an insulator a metal. A partly filled 4f shell has several states in r²SCAN, and a calculation can end in one that is up to 0.1 eV per atom above the lowest.", "r²SCAN can give a metal moments that are too large, or that the real one lacks, and can choose the wrong order."], "caution": "Some of these results are doubtful; see the notes after them.", "structure": {"cell": {"a": 4.268, "c": 15.581}, "sites": [["La", "2a", 0, 0, 0], ["Ce", "2c", 0, 0.5, 0.25], ["Ge", "4e", 0, 0, 0.4165], ["Ge", "4f", 0, 0.5, 0.6696]], "relaxed_in": "r²SCAN", "starting_structure": "a calculated one from the Open Quantum Materials Database"}, "values": {"sites": {"La": {"Vzz_1e21_V_per_m2": 3.4, "asymmetry": 0.04, "Vzz_axis": "along c", "isotope": "139La", "quadrupole_coupling_size_MHz": 16.9, "highest_NQR_line_MHz": 3.62}, "Ce": {"Vzz_1e21_V_per_m2": null}, "Ge1": {"Vzz_1e21_V_per_m2": -10.8, "asymmetry": 0.08, "isotope": "73Ge", "quadrupole_coupling_size_MHz": 51.0, "highest_NQR_line_MHz": 8.49}, "Ge2": {"Vzz_1e21_V_per_m2": -9.37, "asymmetry": 0.22, "isotope": "73Ge", "quadrupole_coupling_size_MHz": 44.4, "highest_NQR_line_MHz": 7.37}}}, "ground_state": {"method": "r²SCAN", "program": "dft", "energy_above_hull_meV_per_atom": 26, "magnetic_order": "antiferromagnetic", "kind_of_order_is_decided_in_this_method": false}, "notes_on_the_results": {"notes": ["In 10²¹ V/m², Vzz comes out as +3.73 (asymmetry 0.04) at Ce. That isn't given as a value, since the f shell may be partly filled, and this calculation can't be relied on for which of its orbitals are filled.", "At Ge1 and Ge2, a coarser mesh of k-points may change the gradient by up to a quarter, or by 0.04 × 10²¹ V/m² where it is small.", "The remaining notes are on the crystal's structure and ground state.", "The magnetic order is undecided, since the lowest states are too close to rank with confidence."]}, "run_times": {"this_property": ["r²SCAN single point with electric field gradients, 2 runs (12 atoms, spin-polarised): 3.3 min (672 k-points) and 3.9 min (320 k-points) on 16 vCPUs."]}}